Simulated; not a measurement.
{"formula": "Cu7V6O19", "space_group": "P-1", "property": "relaxed structure and formation energy", "method": {"name": "r²SCAN+U (U = 3 eV on Cu and 1 eV on V)", "program": "dft", "known_error": "On oxides, oxysalts and halides of mono- and divalent Cu in our tests, each left out of the fit of its elements' energies, it missed measured formation enthalpies by 0.02 eV per atom on average. Its competing phases and elements may have used one too. Put on one zero, their energies agreed within 0.13 meV per atom in nine of ten, but about one magnetic run in fifty ended in another state."}, "notes": ["A learned potential took the relaxation's first steps, and DFT finished it. No distortion of lower symmetry was looked for, except any that an order of spins or orbitals brings, so the crystal may be unstable against one.", "The hull is built from a list of measured and predicted phases of these elements, in the same method. Most of those were relaxed by a learned potential and then loosely by DFT, which in a few left the potential's cell as it was.", "The energies of the metals with a U, and of O₂, F₂ and Cl₂, each have a shift that is fitted to measured formation enthalpies.", "A label such as Cu1 counts that element's sites, in the structure's order.", "The formation energy is relative to Cu's fitted energy, V's fitted energy and O₂'s fitted energy.", "Our list of phases has no other structure of this formula, so none was compared.", "Its gap is called direct or indirect in the zone of the magnetic cell, which is twice as large as the crystal's primitive cell and folds its bands.", "In our tests on ten oxides and oxychlorides of divalent Cu, the gap in r²SCAN with a U missed measured ones by 0.4 eV on average, and was from 1.0 too narrow to 0.4 too wide.", "r²SCAN+U can choose the wrong magnetic order, or give one to a crystal that really has none.", "With a U, an order of the d orbitals can distort a crystal far more than it really does."], "caution": "Some of these results are doubtful; see the notes after them.", "values": {"formation_energy_eV_per_atom": -1.75, "energy_above_hull_meV_per_atom": 0, "band_gap_eV": 1.03, "gap_is_direct": false, "least_direct_gap_eV": 1.05, "density_g_per_cm3": 5.11, "volume_Å3_per_atom": 10.71, "magnetic_order": "antiferromagnetic", "kind_of_order_is_decided_in_this_method": true, "net_moment_μB_per_formula_unit": 0.0, "dimensions_of_bonding": 3, "is_polar": false, "nearest_neighbours_Å": {"V–O": 1.66, "Cu–O": 1.99}, "neighbours": {"Cu1": "6 O (4 at 1.99 and 2 at 2.24 Å) [CuO₆ octahedron, uneven bonds, angles 76 to 104°]", "Cu2": "4 O (2 at 2.01, 1 at 2.05 and 1 at 2.06 Å) and 1 Cu at 2.91 Å [CuO₄ tetrahedron, angles 97 to 118°]", "Cu3": "4 O at 2.00 to 2.05 Å [CuO₄ tetrahedron, angles 103 to 121°]", "Cu4": "4 O (2 at 1.99 and 2 at 2.01 Å) and 1 Cu at 2.91 Å [CuO₄ tetrahedron, angles 106 to 114°]", "V1, V2 and V3": "6 O at 1.66 to 2.26 Å [VO₆ octahedron, uneven bonds, angles 76 to 105°]", "O1": "6 V (2 at 2.21, 2 at 2.22 and 2 at 2.26 Å)", "O2, O4 and O10": "1 V at 1.66 Å and 2 Cu at 2.01 to 2.06 Å", "O3 and O5": "2 V at 1.91 to 2.04 Å and 2 Cu at 1.99 to 2.01 Å", "O6, O8 and O9": "2 V at 1.78 to 1.94 Å and 1 Cu at 1.99 to 2.01 Å", "O7": "2 V at 1.83 and 1.99 Å and 2 Cu at 1.99 and 2.24 Å"}, "shortest_distances_of_other_pairs_Å": {"Cu–V": 2.97, "V–V": 3.08}, "lowest_mixture_of_other_formulas": [{"formula": "Cu3V2O8", "space_group": "P2_1/c", "share_of_atoms": 0.569, "formation_energy_eV_per_atom": -1.643, "structure_is_from": "the Materials Project"}, {"formula": "VO2", "space_group": "P2_1/c", "share_of_atoms": 0.3, "formation_energy_eV_per_atom": -2.465, "structure_is_from": "our own calculations"}, {"formula": "Cu2O", "space_group": "Pn-3m", "share_of_atoms": 0.131, "formation_energy_eV_per_atom": -0.575, "structure_is_from": "the Materials Project"}], "energy_above_that_mixture_meV_per_atom": 0}, "structure": {"cell": {"a": 7.217, "b": 7.735, "c": 7.784, "alpha": 111.37, "beta": 108.3, "gamma": 106.55}, "sites": [["Cu", "1a", 0, 0, 0], ["Cu", "2i", 0.1336, 0.8032, 0.3159], ["Cu", "2i", 0.1786, 0.3126, 0.5109], ["Cu", "2i", 0.3274, 0.5252, 0.2053], ["V", "2i", 0.1926, 0.7124, 0.8779], ["V", "2i", 0.3194, 0.1308, 0.8409], ["V", "2i", 0.4838, 0.1702, 0.289], ["O", "1d", 0.5, 0, 0], ["O", "2i", 0.0359, 0.4879, 0.1941], ["O", "2i", 0.0747, 0.8686, 0.7765], ["O", "2i", 0.1592, 0.2031, 0.7074], ["O", "2i", 0.2148, 0.9219, 0.1442], ["O", "2i", 0.2645, 0.6168, 0.6754], ["O", "2i", 0.324, 0.2475, 0.0942], ["O", "2i", 0.3475, 0.9389, 0.6184], ["O", "2i", 0.4036, 0.6804, 0.063], ["O", "2i", 0.4514, 0.3006, 0.4912]], "relaxed_in": "r²SCAN+U (U = 3 eV on Cu and 1 eV on V)", "before_relaxation": {"source": "a calculated one from the Open Quantum Materials Database", "space_group": "R-3", "cell": {"a": 12.773, "c": 7.161}, "sites": [["Cu", "3a", 0, 0, 0], ["Cu", "18f", 0.0396, 0.2786, 0.0947], ["V", "18f", 0.0184, 0.1534, 0.6721], ["O", "3b", 0, 0, 0.5], ["O", "18f", 0.0172, 0.1258, 0.1945], ["O", "18f", 0.034, 0.2657, 0.8159], ["O", "18f", 0.091, 0.8522, 0.5033]]}}, "notes_on_the_results": {"notes": ["The crystal's relaxation began in space group R-3 with 32 atoms in the primitive cell, and didn't keep that symmetry.", "Occupations of the d shells' natural orbitals, out of 1 for each spin, with U = 3 eV on Cu and 1 eV on V: Cu1, majority 1.00 × 3, 0.99, 0.98 and minority 1.00 × 3, 0.98, 0.37; Cu3, 0.99 × 2, 0.97, 0.96 × 2 in both spins; Cu4, 0.99 × 2, 0.97, 0.96 × 2 in both spins; Cu2, 0.99 × 2, 0.97 × 2, 0.96 in both spins. Other sites are left out.", "The electrons with a U may settle in several states, and this is the lowest that a search found in this cell. The orbitals with a U have less symmetry than the starting structure, and the atoms were free to follow."]}, "run_times": {"relaxation_and_ground_state": ["The learned potential PET-OMat, first guess at the structure, which DFT may not use (32 atoms): 14 s on 4 vCPUs (AMD EPYC).", "r²SCAN+U single point (32 atoms, 28 k-points, spin-polarised): 2.0 min on 4 vCPUs (Intel Xeon Platinum 8375C).", "r²SCAN+U single point (32 atoms, 28 k-points, spin-polarised): 4 s on one H100 GPU.", "r²SCAN+U search for the lowest filling of the orbitals, 3 runs (spin-polarised, light settings): from 60 s (32 atoms, 8 k-points) to 3.6 min (64 atoms, 4 k-points) on 4 vCPUs (Intel Xeon), summing to 5.8 min.", "r²SCAN+U single point, 8 runs (spin-polarised): from 39 s (64 atoms, 12 k-points, light settings) to 4.0 min (64 atoms, 32 k-points, light settings) on 4 vCPUs (Intel Xeon), summing to 12 min.", "r²SCAN+U single point, 10 runs: from 22 s (32 atoms, 4×4×4 k-mesh, light settings) to 1.7 min (64 atoms, 32 k-points, spin-polarised, light settings) on 16 vCPUs, summing to 10 min.", "r²SCAN+U single point, 3 runs (spin-polarised): from 5 s (64 atoms, 32 k-points, light settings) to 7 s (64 atoms, 75 k-points) on one H100 GPU, summing to 17 s.", "r²SCAN+U relaxation (32 atoms, 4×4×4 k-mesh, spin-polarised, 8 steps): 3.7 min on 16 vCPUs (Intel Xeon).", "r²SCAN+U relaxation, 3 runs (32 atoms, 4×4×4 k-mesh, spin-polarised): from 7 s (7 steps) to 12 s (14 steps) on one H100 GPU, summing to 30 s.", "r²SCAN+U single point with band energies, 3 runs (64 atoms, 75 k-points, spin-polarised): from 1.9 min (bands at 15 k-points) to 6.0 min (bands at 96 k-points) on 16 vCPUs, summing to 12 min.", "Together these used 8.2 vCPU-hours and 52 s of an H100."]}}